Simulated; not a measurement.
{"material": "amorphous Hf₅₄Si₃₃Al₁₃ oxide", "nominal_atomic_percent": {"Al": 4.43, "Hf": 18.4, "O": 65.93, "Si": 11.24}, "how_its_cells_were_made": "The learned potential PET-MAD-S 1.6 cooled 6 melts of about 98 atoms (starting temperature 3900 to 4500 K) at 86 to 99 K/ps, with its pressure corrected to DFT's, to 45% of their starting temperature, and then to 300 K in a few ps. VASP, in r²SCAN+rVV10 without spin, then relaxed each glass's atoms and volume at 0 K. Springs kept the hot anions from pairing. So fast a quench leaves more disorder than a real glass has, and the composition may really crystallise or unmix.", "cell": "Number 4 of 6. One cell's values scatter about the glass's.", "atoms_in_the_cell": {"Al": 6, "Hf": 18, "O": 67, "Si": 11}, "structure": {"method": "A learned potential's quench, last relaxed in r²SCAN+rVV10 by our DFT code.", "cubic_cell_side_angstrom": 11.015, "positions_angstrom": {"Al": [[6.01, 2.75, 6.43], [6.58, 4.56, 8.78], [1.25, 4.3, 1.41], [3.55, 8.25, 8.9], [10.89, 3.33, 9.86], [9.85, 9.0, 2.12]], "Hf": [[9.64, 0.18, 10.05], [4.54, 8.22, 1.02], [9.14, 5.62, 3.08], [7.7, 8.5, 4.06], [2.29, 9.27, 6.27], [6.19, 7.64, 6.93], [4.16, 5.2, 0.1], [1.05, 3.31, 4.19], [2.27, 10.72, 10.86], [5.56, 5.19, 3.16], [9.6, 2.61, 1.9], [7.13, 10.93, 1.41], [9.47, 8.69, 6.89], [8.83, 2.29, 7.46], [3.34, 1.13, 5.09], [4.06, 0.76, 8.28], [1.6, 6.37, 6.84], [10.7, 0.13, 4.94]], "O": [[0.47, 7.46, 10.62], [8.53, 0.22, 8.17], [9.97, 9.34, 0.39], [9.72, 2.12, 9.32], [3.99, 5.56, 4.22], [2.06, 10.78, 1.82], [8.99, 1.04, 0.74], [4.01, 1.45, 3.23], [4.67, 3.86, 1.71], [3.98, 10.08, 5.09], [7.17, 6.37, 3.35], [8.17, 9.44, 2.26], [8.04, 7.62, 5.93], [4.86, 1.46, 6.39], [3.27, 5.36, 6.84], [4.0, 8.57, 2.9], [2.01, 7.96, 8.04], [5.28, 4.39, 9.9], [5.66, 9.68, 0.75], [6.21, 9.99, 3.51], [3.47, 9.97, 9.41], [2.69, 0.15, 6.97], [7.95, 4.71, 9.75], [8.93, 7.02, 10.65], [3.05, 1.41, 10.19], [0.22, 9.7, 6.44], [2.6, 8.61, 0.44], [9.54, 4.14, 7.34], [10.95, 4.63, 2.76], [6.01, 3.02, 3.48], [7.69, 10.37, 10.35], [1.61, 9.96, 4.36], [4.15, 7.12, 10.16], [0.83, 8.34, 2.16], [8.38, 3.63, 3.28], [4.42, 8.46, 7.38], [10.68, 10.34, 2.93], [9.0, 9.79, 5.15], [2.13, 3.44, 2.63], [6.89, 3.03, 7.9], [6.32, 5.97, 7.8], [5.8, 1.44, 1.27], [5.88, 0.13, 8.57], [7.48, 2.29, 5.52], [0.58, 10.99, 10.06], [5.44, 4.23, 5.74], [2.01, 7.49, 5.41], [1.37, 1.42, 4.97], [0.15, 3.05, 0.61], [3.79, 2.78, 8.36], [8.92, 4.79, 1.14], [9.95, 1.45, 6.14], [10.43, 6.73, 6.94], [9.51, 7.59, 3.16], [7.94, 1.19, 3.02], [5.72, 8.06, 4.92], [10.52, 5.01, 10.02], [2.0, 6.02, 1.17], [9.16, 5.34, 5.02], [7.36, 8.97, 7.97], [0.58, 4.77, 5.78], [2.59, 3.98, 10.75], [10.61, 2.01, 3.43], [5.15, 6.35, 1.54], [1.23, 2.99, 8.85], [3.0, 3.28, 5.22], [9.89, 8.93, 8.92]], "Si": [[7.25, 10.39, 8.78], [10.04, 8.14, 10.31], [1.47, 7.51, 0.86], [1.24, 9.85, 2.82], [9.07, 5.37, 10.62], [4.89, 9.22, 4.07], [10.07, 5.22, 6.29], [3.88, 4.6, 5.56], [2.67, 2.89, 9.51], [7.5, 2.43, 3.92], [4.97, 2.34, 2.31]]}}, "density": {"method": "The volume that VASP's r²SCAN+rVV10 gave after the learned potential's quench.", "known_error": "It was 4% from the measured density (root mean square) in 45 oxide glasses and dense films.", "g_per_cm3": 5.91}, "thermal_conductivity": {"method": "Calculated by the harmonic theory of Allen and Feldman, in r²SCAN+rVV10 without spin, by our plane-wave PAW DFT code. That relaxed the cell's atoms again at its volume, to 0.003 eV/Å, and found its force constants by perturbation theory, at 500 eV and Γ. They were interpolated to 4×4×4 wavevectors, with the long-ranged forces of the Born charges. A mode's diffusivity sums its couplings to the others by the heat flux, and we gave that sum's delta function a Gaussian's standard deviation of 1.2 meV, which is four spacings of the lower half of the modes. The modes have Bose–Einstein statistics, and the structure is frozen at every temperature. Anharmonicity, the long free paths of sound waves, any electrons' heat and a film's interfaces are left out.", "known_error": "It usually reads low, and it failed its check on films. For about 55 bulk oxide glasses at room temperature, it gave a median 0.8 of the measured value, and 0.65 to 1.1 for eight in ten. About a quarter of those were measured as diffusivities, which we multiplied by our own heat capacities. For 19 oxide and nitride films the median was 0.8 too, but that range was 0.5 to 1.6, and it predicted the changes between one laboratory's films no better than assuming none. In–Zn and In–Ga–Zn oxides read 0.45 to 0.75, and no oxide of Hf or Zr could be checked. Other temperatures are nearly unchecked, and the cold values can be much lower still, as Si₃N₄'s was at 100 K.", "at_300_k_w_per_m_k": 0.663, "along_x_y_and_z_at_300_k_w_per_m_k": [0.721, 0.646, 0.621], "by_temperature_w_per_m_k": {"100 K": 0.351, "150 K": 0.468, "200 K": 0.553, "250 K": 0.616, "300 K": 0.663, "400 K": 0.726, "500 K": 0.764, "600 K": 0.788}}, "dielectric_response": {"method": "Perturbation theory in r²SCAN+rVV10 by our DFT code, on a shifted 2×2×2 mesh, with the ions' part from the harmonic modes at Γ. One soft mode can dominate that part in a cell.", "known_error": "These weren't themselves checked against measurements. In 356 oxide cells both constants were a median 2% above those of a method in VASP, whose static constant erred by about 25% against measured oxides. That one was 1.6 to 1.8 times too high for five of nine films with much La or Zr, and only 0.4 to 0.6 of the four highest measured constants, those of Nb₂O₅, SrTa₂O₆, LaLuO₃ and a bismuth borate.", "electronic_dielectric_constant": 3.25, "static_dielectric_constant": 11.7, "mean_born_charges_e": {"Al": 2.95, "Hf": 4.58, "O": -2.04, "Si": 3.35}}, "run_times": ["r²SCAN+rVV10 relaxation, perturbation theory with a field and Allen–Feldman sums in our DFT code (102 atoms): 659 s on 16 vCPUs (AMD EPYC)."]}